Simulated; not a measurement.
{"formula": "AgBiSF2", "space_group": "Cmcm", "property": "elastic stiffness", "method": {"name": "r²SCAN, from the stresses under strains of about 1% with the atoms relaxed, at 0 K", "program": "dft", "known_error": "In our tests of r²SCAN on semiconductors and insulators without moments, the bulk modulus was typically 6% from the measured one (167 crystals), and the shear modulus 4%, mostly too high (57)."}, "notes": ["The constants are the independent ones, in Voigt's notation, with x along a and y in the plane of a and b.", "The values leave out spin–orbit coupling.", "The remaining notes are on the crystal's structure and ground state.", "r²SCAN puts Cu's and Ag's filled d levels too high, so such a compound's gap is typically 1 to 2 eV too narrow, and can close.", "With spin–orbit coupling a gap in r²SCAN is usually too narrow, so it needn't be nearer the real one than the gap without."], "structure": {"cell": {"a": 3.839, "b": 14.141, "c": 7.263}, "sites": [["Ag", "4a", 0, 0, 0], ["Bi", "4c", 0, 0.2613, 0.25], ["S", "4c", 0, 0.896, 0.25], ["F", "8f", 0, 0.3076, 0.5613]], "relaxed_in": "r²SCAN", "starting_structure": "a calculated one from the Open Quantum Materials Database"}, "values": {"bulk_modulus_GPa": null, "shear_modulus_GPa": null, "young_modulus_GPa": null, "poisson_ratio": null, "elastically_stable": false, "elastic_constants_GPa": {"C11": 89.5, "C12": 23.3, "C13": 51.0, "C22": 43.0, "C23": 39.2, "C33": 129, "C44": 32.1, "C55": 22.9, "C66": -7.2}, "density_g_per_cm3": 6.52}, "ground_state": {"method": "r²SCAN", "program": "dft", "energy_above_hull_meV_per_atom": 52, "magnetic_order": "none"}, "notes_on_the_results": {"notes": ["The crystal is mechanically unstable, and has no moduli: the strain ε₆ lowers its energy."]}, "run_times": {"this_property": ["r²SCAN relaxation in a fixed cell for the elastic constants, 6 runs (10 atoms, 120 k-points): from 12 s (5 steps) to 16 s (6 steps) on 16 vCPUs (AMD EPYC), summing to 82 s.", "r²SCAN relaxation in a fixed cell for the elastic constants (10 atoms, 120 k-points, 1 step): 11 s on 4 vCPUs (AMD EPYC).", "Together these used 23 vCPU-minutes."]}}